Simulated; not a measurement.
{"formula": "C15H13N3", "space_group": "P-1", "property": "relaxed structure and formation energy", "method": {"name": "r²SCAN+rVV10", "program": "dft", "known_error": "On molecular and organic crystals with hydrogen in our tests, none with a Hubbard U, it put 14 formation energies 0.1 eV per atom below their measured enthalpies, and made volumes 5% too small, on average. Its competing phases and elements may have used any of our builds. Put on one zero, their energies agreed within 0.13 meV per atom in nine of ten, but about one magnetic run in fifty ended in another state."}, "notes": ["The hull is built from a list of measured and predicted phases of these elements, in the same method. Most of those were relaxed by a learned potential and then loosely by DFT, which in a few left the potential's cell as it was.", "The formation energy leaves out zero-point energy, which matters with so much hydrogen.", "The cohesive energy is relative to free atoms, and not to free molecules.", "An organic compound can lie far above the hull and still keep, since its bonds change only over high barriers.", "The groups are judged by their atoms' distances, and leave out bonds to metals.", "A label such as C1 counts that element's sites, in the structure's order.", "The formation energy is relative to graphite, H₂ molecules and N₂ molecules.", "Our list of phases has no other structure of this formula, so none was compared.", "In a crystal of molecules, the gap in r²SCAN+rVV10 was typically 35 to 45% narrower than by G₀W₀ in our tests."], "structure": {"cell": {"a": 7.467, "b": 8.199, "c": 11.261, "alpha": 76.02, "beta": 77.9, "gamma": 60.39}, "sites": [["C", "2i", 0.0048, 0.2967, 0.2539], ["C", "2i", 0.0365, 0.6286, 0.6373], ["C", "2i", 0.0783, 0.5912, 0.8543], ["C", "2i", 0.1522, 0.8153, 0.2421], ["C", "2i", 0.1689, 0.4353, 0.6352], ["C", "2i", 0.1649, 0.0711, 0.4072], ["C", "2i", 0.1911, 0.9707, 0.2047], ["C", "2i", 0.2046, 0.6984, 0.1561], ["C", "2i", 0.2109, 0.3992, 0.8505], ["C", "2i", 0.2559, 0.3234, 0.7424], ["C", "2i", 0.291, 0.7411, 0.0386], ["C", "2i", 0.3011, 0.887, 0.4702], ["C", "2i", 0.3208, 0.9008, 0.0113], ["C", "2i", 0.3535, 0.8635, 0.5822], ["C", "2i", 0.4929, 0.6787, 0.6514], ["H", "2i", 0.039, 0.6499, 0.9379], ["H", "2i", 0.0798, 0.7899, 0.3341], ["H", "2i", 0.1743, 0.5774, 0.1804], ["H", "2i", 0.1983, 0.3743, 0.5536], ["H", "2i", 0.2768, 0.3056, 0.9333], ["H", "2i", 0.2903, 0.9889, 0.6255], ["H", "2i", 0.3336, 0.6533, 0.9691], ["H", "2i", 0.3595, 0.1728, 0.7433], ["H", "2i", 0.3637, 0.7659, 0.4232], ["H", "2i", 0.3895, 0.9387, 0.921], ["H", "2i", 0.4134, 0.6452, 0.7398], ["H", "2i", 0.373, 0.3164, 0.328], ["H", "2i", 0.451, 0.4382, 0.3995], ["N", "2i", 0.0667, 0.2294, 0.4548], ["N", "2i", 0.1311, 0.1029, 0.2848], ["N", "2i", 0.2731, 0.0144, 0.0926]], "relaxed_in": "r²SCAN+rVV10", "before_relaxation": {"source": "a measured one from the Crystallography Open Database", "space_group": "P-1", "cell": {"a": 7.757, "b": 8.214, "c": 11.365, "alpha": 75.73, "beta": 78.83, "gamma": 62.01}, "sites": [["C", "2i", 0.0051, 0.2928, 0.2556], ["C", "2i", 0.0335, 0.633, 0.6385], ["C", "2i", 0.0771, 0.5988, 0.8523], ["C", "2i", 0.1489, 0.8176, 0.2449], ["C", "2i", 0.1618, 0.444, 0.6386], ["C", "2i", 0.1637, 0.0736, 0.4083], ["C", "2i", 0.1912, 0.9699, 0.2094], ["C", "2i", 0.2021, 0.7002, 0.1617], ["C", "2i", 0.2039, 0.4123, 0.8506], ["C", "2i", 0.2464, 0.3367, 0.7452], ["C", "2i", 0.2927, 0.7401, 0.0489], ["C", "2i", 0.2979, 0.8939, 0.4726], ["C", "2i", 0.3267, 0.8962, 0.0227], ["C", "2i", 0.349, 0.8722, 0.5821], ["C", "2i", 0.485, 0.6939, 0.6527], ["H", "2i", 0.0475, 0.6507, 0.9239], ["H", "2i", 0.0863, 0.7942, 0.3233], ["H", "2i", 0.1767, 0.5937, 0.1821], ["H", "2i", 0.1901, 0.391, 0.5676], ["H", "2i", 0.263, 0.3339, 0.9226], ["H", "2i", 0.2939, 0.9805, 0.6186], ["H", "2i", 0.3308, 0.6614, 0.9905], ["H", "2i", 0.3361, 0.2084, 0.7466], ["H", "2i", 0.3508, 0.7874, 0.4344], ["H", "2i", 0.3877, 0.9233, 0.9444], ["H", "2i", 0.4123, 0.6486, 0.7177], ["H", "2i", 0.4244, 0.285, 0.3152], ["H", "2i", 0.4458, 0.3961, 0.3992], ["N", "2i", 0.0685, 0.2281, 0.4547], ["N", "2i", 0.1303, 0.1031, 0.2874], ["N", "2i", 0.2778, 0.0121, 0.1013]]}}, "values": {"formation_energy_eV_per_atom": 0.01, "energy_above_hull_meV_per_atom": 193, "cohesive_energy_eV_per_atom": 5.16, "band_gap_eV": 3.14, "gap_is_direct": false, "least_direct_gap_eV": 3.16, "density_g_per_cm3": 1.35, "volume_Å3_per_atom": 9.33, "magnetic_order": "none", "covalent_groups_of_non_metals_per_formula_unit": {"C15H13N3": 1}, "dimensions_of_bonding": 0, "is_polar": false, "nearest_neighbours_Å": {"C–H": 1.08, "C–N": 1.32}, "neighbours": {"C1 and C2": "1 N at 1.37 to 1.39 Å and 2 C at 1.39 to 1.41 Å", "C3, C4, C5, C8, C9, C10, C11, C12 and C14": "1 H at 1.08 to 1.09 Å and 2 C at 1.34 to 1.48 Å (C–C–C 117 to 125°)", "C6 and C7": "2 N at 1.32 to 1.42 Å and 1 C at 1.39 to 1.44 Å", "C13": "1 H at 1.09 Å, 1 N at 1.33 Å and 1 C at 1.39 Å (N–C–C 123°)", "C15": "3 H (1 at 1.09 and 2 at 1.10 Å) and 1 C at 1.48 Å", "H1, H2, H3, H4, H5, H6, H7, H8, H9, H10, H11, H12 and H13": "1 C at 1.08 to 1.10 Å", "N1 and N3": "2 C at 1.32 to 1.37 Å (106 to 117° apart)", "N2": "3 C (2 at 1.39 and 1 at 1.42 Å)"}, "lowest_mixture_of_other_formulas": [{"formula": "C", "share_of_atoms": 0.452}, {"formula": "NH3", "space_group": "P2_13", "share_of_atoms": 0.387, "formation_energy_eV_per_atom": -0.365, "structure_is_from": "the Materials Project"}, {"formula": "CH4", "space_group": "I-43m", "share_of_atoms": 0.161, "formation_energy_eV_per_atom": -0.258, "structure_is_from": "the Materials Project"}], "energy_above_that_mixture_meV_per_atom": 193}, "measured": ["Measured at 193 K: a = 7.757 Å, b = 8.214 Å, c = 11.365 Å, α = 75.73°, β = 78.83° and γ = 62.01° (Araki et al., Organometallics, 2008; COD 4071641). The relaxed volume is 6.3% smaller. In the measured cell, the relaxed fractional coordinates put every atom but H within 0.14 Å of its measured place, and every H within 0.39 Å. A measured place of H is often rough, above all where it was found with X-rays, which hardly see H and put it too near the atom that it is bonded to."], "notes_on_the_results": {"notes": ["DFT reaches this structure both by itself and after a learned potential has taken the relaxation's first steps. No distortion of lower symmetry was looked for, except any that an order of spins or orbitals brings, so the crystal may be unstable against one.", "Its volume ends 6% smaller than in the measured structure from which it began. The calculation leaves out thermal and zero-point expansion.", "The strongest bonds, judged by their lengths, form separate C₁₅H₁₃N₃ groups, and the shortest contact between those is H–H at 2.31 Å. Between atoms other than H it is C–N at 3.22 Å.", "No moments survive from a start with parallel spins.", "The band gap is indirect, from the zone-boundary point k = (0.5, 0.5, 0.5) to the zone-boundary point k = (0.5, 0, 0). The least direct gap lies at a point near k = (0.56, 0.14, 0.24). Here k is in the reciprocal axes of the conventional cell."]}, "run_times": {"relaxation_and_ground_state": ["The learned potential PET-MAD, first guess at the structure, which DFT may not use (62 atoms): 33 s on 4 vCPUs (Intel Xeon).", "r²SCAN+rVV10 single point, 2 runs (62 atoms, 18 k-points, spin-polarised): 13 to 14 s each on 16 vCPUs (Intel Xeon).", "r²SCAN+rVV10 relaxation, 4 runs (62 atoms): from 14 s (18 k-points, 2 steps) to 33 s (18 k-points, 16 steps) on 16 vCPUs (Intel Xeon), summing to 1.8 min.", "r²SCAN+rVV10 single point with band energies, 3 runs (62 atoms, 18 k-points): from 15 s (bands at 30 k-points) to 30 s (bands at 96 k-points) on 16 vCPUs (Intel Xeon), summing to 68 s.", "Together these used 56 vCPU-minutes."]}}